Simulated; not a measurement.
{"formula": "MgCo2V2O8", "space_group": "C2/m", "property": "band gap and magnetic moments under pressure", "method": {"name": "r²SCAN+U (U = 2.3 eV on Co and 1 eV on V), from cells of slightly less and more volume with the shape and atoms relaxed, at 0 K", "program": "dft", "known_error": "In our tests of r²SCAN on nine mostly stiff crystals without moments, the gap's dE/d ln V was on average 1.0 eV from the measured one and its dE/dP 7 meV per GPa, though a soft crystal's error per GPa can be many times that, and those tests say nothing of a magnet's slopes."}, "notes": ["The remaining notes are on the crystal's structure and ground state.", "In our tests on oxides, the gap in r²SCAN with a U missed measured ones by 0.5 eV on average, and was about as often too wide as too narrow.", "r²SCAN+U can choose the wrong magnetic order, or give one to a crystal that really has none."], "caution": "The crystal's structure or ground state is in some doubt; see the notes after the results.", "values": {"gap_slope_with_pressure_meV_per_GPa": -20.7, "gap_slope_with_log_volume_eV": 2.77, "least_direct_gap_slope_with_log_volume_eV": 2.38, "log_moment_slope_with_log_volume": 0.06, "hydrostatic_bulk_modulus_GPa": 134}, "structure": {"cell": {"a": 9.871, "b": 5.962, "c": 5.778, "beta": 122.76}, "sites": [["Mg", "2a", 0, 0, 0], ["Co", "4f", 0.25, 0.25, 0.5], ["V", "4i", 0.3771, 0, 0.1237], ["O", "4i", 0.2453, 0, 0.2503], ["O", "4i", 0.2647, 0, 0.7725], ["O", "8j", 0.0044, 0.2675, 0.7639]], "relaxed_in": "r²SCAN+U (U = 2.3 eV on Co and 1 eV on V)", "starting_structure": "a calculated one from the Materials Project"}, "ground_state": {"method": "r²SCAN+U", "program": "dft", "energy_above_hull_meV_per_atom": 19, "band_gap_eV": 2.73, "magnetic_order": "antiferromagnetic"}, "notes_on_the_results": {"notes": ["With 2% less and more volume (steps of 0.02 in ln V), and the shape and atoms relaxed, in the same magnetic order, the pressure changes by +2.79 and −2.56 GPa, which is a bulk modulus of 134 GPa. Each 1% of volume changes a by 0.28%, b by 0.37% and c by 0.28%, and the angles too.", "The r²SCAN+U gap changes by −56 meV when squeezed and by +55 meV when stretched, so dE/d ln V is 2.77 eV and dE/dP is −20.7 meV per GPa.", "The least direct gap changes by −47 meV when squeezed and by +48 meV when stretched, so its dE/d ln V is 2.38 eV and its dE/dP is −17.8 meV per GPa.", "The integral of the spin density's size, which is 0.46 μB per atom, changes by −0.12% when squeezed and by +0.11% when stretched, so d ln m/d ln V is 0.06.", "The remaining notes are on the crystal's structure and ground state.", "Learned potentials relaxed some other structures of this formula and put them higher, and DFT didn't calculate them, so one may still be lower."]}, "run_times": {"this_property": ["r²SCAN+U relaxation in a fixed cell, 7 runs (26 atoms, 140 k-points, spin-polarised): from 33 s (2 steps) to 81 s (6 steps) on 16 vCPUs (AMD EPYC), summing to 6.5 min.", "r²SCAN+U single point with band energies, 3 runs (26 atoms, 140 k-points, spin-polarised): from 37 s (bands at 61 k-points) to 43 s (bands at 83 k-points) on 16 vCPUs (AMD EPYC), summing to 2.0 min.", "Together these used 2.3 vCPU-hours."]}}